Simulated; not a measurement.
{"film": "amorphous In–Ga–Zn oxide (In:Ga:Zn = 2:1:2)", "defect": "one added H", "method": "Plane-wave PAW DFT in VASP 6.6.1, with the potentials In_d, Ga_d_GW, Zn, O and H, at 450 eV, in a periodic amorphous cell of about 72 metal atoms, made self-consistent at the one k-point (¼, ¼, ¼). Each run begins with a rough one in PBEsol, which in a charged cell gives a BRMIX warning, as it starts from neutral atoms. Every run is a single point at a structure that r²SCAN relaxed in our DFT code, in a cell that a learned potential had quenched. A defect's structure is a minimum from a search about one site. It needn't be the lowest there, nor its charge the stable one. The cell has one defect for about 100 O, and a uniform background cancels any charge. Its O are matched to the perfect film's by the least movement, which also names any vacant site, and a distance from the defect is from the nearest of that site and its H. The O K edge is the absorption of X-rays by one O's 1s electron, in the dipole approximation, as the mean of three polarisations. The cell is made self-consistent, without spin, with a whole 1s electron or half of one taken from that O and from the cell, in the meta-GGA r²SCAN or LAK. With that density held, the empty levels are found at four special k-points. A line's energy is its level, plus the cost in total energy of the whole hole in the same functional, plus one constant for each method, which puts crystalline ZnO's highest peak at 537.6 eV, the median of seven published spectra, which span 1.1 eV. Lines are Gaussians, 1 eV wide at half height, and there are no vibrations or excitations of a second electron. Everything is for 528 to 548 eV. The edge is where the cross-section first reaches 0.25 Mb, the mean energy is weighted by it, and a peak is a maximum that stands out by 3% of the highest. An initial-state shift is the depth of r²SCAN's 1s level with no hole, less the mean in the perfect cell. For that, the levels of the half of the atoms that lie furthest from the defect are aligned with the perfect cell's. The O is the hydroxyl's, or at a vacancy the one within 4 Å whose level the vacancy changes most, up or down. It's compared with the O at the same site of the perfect film. A film's spectrum would be the mean over all its O. The initial-state shifts aren't corrected for the charged defect's periodic images or background. In, Ga and Zn count as bonded to O within 2.65, 2.35 and 2.5 Å, and to H within 2.45, 2.2 and 2.25, and H to O within 1.3.", "film's_making": "The film is modelled by 7 cubic, periodic and stoichiometric cells of 161 atoms, with no surface and no hydrogen of their own. A learned potential cooled each from a melt, at 10 K/ps from 1,900 to 700 K, at no pressure. 1 more of this film's cells was dropped for beginning to crystallise. r²SCAN relaxed the cells to zero pressure, though a cube keeps a shear stress of about 1 GPa, and aged them: it put a vacancy (neutral, and +2) or a proton at each O, or a hydride beside each metal atom, relaxed, undid that and relaxed again, and kept any form that was over 0.04 eV lower with no O–O or metal–metal bond. A wider search can still find lower ones. A sputtered or ALD film isn't made so, and its structure may differ.", "known_errors": "At three sites in r²SCAN with a whole hole, a 3×3×3 mesh in place of the four k-points changed the cross-section by 1% on average, and moved the edge and peaks by at most 0.1 eV, though a faint peak can come or go. No larger cell was tried, and no second code has repeated a spectrum.", "lab_check": "Six measured peaks of crystalline β-Ga₂O₃, In₂O₃ and Mg(OH)₂ were compared with our nearest ones. On the scale that we had fixed beforehand, from the highest peaks of ZnO and MgO, r²SCAN's with a whole hole were 1.0 eV off on average, or 30% of the peaks' spacing, which misses our bar of 15%. That matched different peaks of MgO, so after seeing the spectra we set the scale here on ZnO alone. On it the miss is 0.5 eV (15%) with a whole hole in either functional, which is no fresh test. Half a hole does as well on the oxides, but gives no separate first peak in the hydroxide. The heights weren't checked, and we found no measured spectrum of a film like these or of a defect.", "series": "O K edges: added H atoms in amorphous In–Ga–Zn oxide (In:Ga:Zn = 2:1:2)", "cell": {"name": "cell 2, site 93", "atoms_with_no_defect": "In28 Ga14 Zn28 O91", "side_Å": 12.71, "film's_density_g/cm³": 6.03}, "charge": "+1", "hydrogen_is": "a hydroxyl", "atoms_within_4_Å_of_the_defect_or_described_below,_by_their_numbers_in_this_cell,_xyz_in_Å": "H 161: 0.00 0.00 0.00; O 80: -0.54 -0.69 -0.45; O 97: 0.90 1.45 0.36; Ga 32: 2.24 0.31 0.86; In 1: -1.01 0.33 -2.19; O 83: 1.75 -1.48 0.99; In 6: 0.40 -2.62 -0.25; Zn 51: -0.39 2.26 1.61; Zn 53: -2.94 0.25 0.65; O 70: -1.91 1.14 2.17; O 134: -0.73 2.33 -1.99; O 96: -2.83 0.88 -1.22; O 73: 1.03 0.22 3.23; In 14: 0.79 3.24 -0.80; O 156: 3.50 0.17 -0.63; O 94: 1.99 -2.37 -1.79; O 153: 1.90 0.67 -3.01; Zn 58: -0.81 0.11 3.54; O 81: -3.15 -1.67 0.75; O 125: -1.27 3.56 0.40; Zn 61: 1.72 -1.75 2.99; O 135: -0.62 -0.91 -3.76; Zn 66: -2.46 2.88 -1.00; O 133: -0.97 -3.42 -1.70; O 110: -1.20 -3.62 1.12", "O": "atom 80", "is": "a hydroxyl's O", "neighbours_(and_how_many_O_each_metal_has)": "In at 2.08 Å (4 O), In at 2.15 Å (6 O); H at 0.985 Å", "from_the_defect_Å": 0.98, "in_the_perfect_film": "In at 2.02 Å (4 O), In at 2.08 Å (6 O), Zn at 2.14 Å (5 O)", "moved_from_there_Å": 0.22, "initial-state_shift_in_r²SCAN_eV": 0.4, "of_which_the_change_from_the_perfect_film_eV": 1.29, "absorption_in_the_perfect_film": {"cross-section_in_Mb_at_every_0.5_eV_from_528_eV": {"r²SCAN, whole hole": "0.00 0.00 0.01 0.04 0.13 0.29 0.40 0.46 0.56 0.67 0.72 0.64 0.60 0.65 0.64 0.60 0.62 0.62 0.61 0.67 0.70 0.70 0.71 0.67 0.60 0.53 0.48 0.40 0.33 0.29 0.29 0.31 0.33 0.34 0.38 0.39 0.40 0.42 0.42 0.41 0.40", "r²SCAN, half a hole": "0.00 0.00 0.02 0.07 0.17 0.31 0.43 0.50 0.62 0.76 0.76 0.71 0.71 0.71 0.69 0.70 0.72 0.68 0.72 0.75 0.78 0.89 0.93 0.85 0.77 0.73 0.63 0.50 0.40 0.35 0.36 0.36 0.36 0.39 0.41 0.44 0.49 0.49 0.47 0.44 0.44", "LAK, whole hole": "0.00 0.00 0.01 0.06 0.16 0.30 0.37 0.43 0.55 0.70 0.75 0.62 0.61 0.66 0.62 0.60 0.61 0.58 0.58 0.66 0.68 0.66 0.66 0.64 0.58 0.50 0.45 0.40 0.34 0.30 0.30 0.32 0.33 0.34 0.38 0.38 0.39 0.40 0.40 0.40 0.39"}, "peaks_in_eV_(and_Mb)": {"r²SCAN, whole hole": "532.9 (0.72), 534.7 (0.66), 536.3 (0.63), 538.9 (0.71)", "r²SCAN, half a hole": "532.7 (0.78), 535.9 (0.72), 538.9 (0.93), 546.2 (0.49)", "LAK, whole hole": "532.8 (0.76), 534.5 (0.66), 537.8 (0.68)"}, "edge_eV": {"r²SCAN, whole hole": 530.39, "r²SCAN, half a hole": 530.29, "LAK, whole hole": 530.31}, "mean_energy_eV": {"r²SCAN, whole hole": 538.3, "r²SCAN, half a hole": 538.37, "LAK, whole hole": 538.25}}, "absorption_with_the_defect": {"cross-section_in_Mb_at_every_0.5_eV_from_528_eV": {"r²SCAN, whole hole": "0.00 0.00 0.00 0.00 0.00 0.00 0.00 0.02 0.07 0.18 0.29 0.39 0.49 0.64 0.78 0.69 0.64 0.72 0.86 1.03 1.12 1.17 1.21 1.08 0.89 0.78 0.74 0.64 0.55 0.48 0.41 0.34 0.30 0.27 0.27 0.28 0.33 0.34 0.29 0.27 0.31", "r²SCAN, half a hole": "0.00 0.00 0.00 0.00 0.00 0.00 0.01 0.04 0.10 0.20 0.30 0.37 0.46 0.59 0.66 0.63 0.61 0.60 0.66 0.76 0.82 0.90 1.02 1.11 1.18 1.28 1.26 1.10 0.93 0.76 0.60 0.50 0.44 0.40 0.37 0.39 0.40 0.35 0.30 0.33 0.38", "LAK, whole hole": "0.00 0.00 0.00 0.00 0.00 0.00 0.00 0.02 0.06 0.16 0.26 0.35 0.47 0.67 0.84 0.73 0.66 0.74 0.84 1.01 1.11 1.12 1.16 1.06 0.89 0.76 0.72 0.64 0.53 0.47 0.41 0.35 0.30 0.28 0.27 0.28 0.33 0.35 0.30 0.27 0.31"}, "peaks_in_eV_(and_Mb)": {"r²SCAN, whole hole": "535.0 (0.78), 538.9 (1.22), 546.3 (0.35)", "r²SCAN, half a hole": "535.0 (0.66), 540.7 (1.29), 545.8 (0.41)", "LAK, whole hole": "535.0 (0.84), 538.9 (1.16), 546.3 (0.35)"}, "edge_eV": {"r²SCAN, whole hole": 532.81, "r²SCAN, half a hole": 532.72, "LAK, whole hole": 532.97}, "mean_energy_eV": {"r²SCAN, whole hole": 539.23, "r²SCAN, half a hole": 539.85, "LAK, whole hole": 539.25}}, "change_from_the_perfect_film_eV": {"edge": {"r²SCAN, whole hole": 2.42, "r²SCAN, half a hole": 2.43, "LAK, whole hole": 2.65}, "mean energy": {"r²SCAN, whole hole": 0.93, "r²SCAN, half a hole": 1.48, "LAK, whole hole": 1.0}}, "run_times": ["r²SCAN ground state, with core levels and field gradients, in VASP, 2 runs (161 to 162 atoms): 550 to 639 s each on 16 vCPUs (AMD EPYC, Intel Xeon).", "r²SCAN single point with a core hole, and its absorption at that density, in VASP, 2 runs (161 to 162 atoms): 875 to 1,981 s each on 16 vCPUs (AMD EPYC).", "r²SCAN single point with half a core hole, and its absorption at that density, in VASP, 2 runs (161 to 162 atoms): 1,821 to 2,221 s each on 16 vCPUs (Intel Xeon).", "LAK single point with a core hole, and its absorption at that density, in VASP, 2 runs (161 to 162 atoms): 1,707 to 1,991 s each on 16 vCPUs (AMD EPYC, Intel Xeon).", "LAK ground state, with core levels and field gradients, in VASP, 2 runs (161 to 162 atoms): 600 to 866 s each on 16 vCPUs (AMD EPYC, Intel Xeon)."]}